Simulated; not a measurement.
{"property": "binding of a point defect to a dislocation", "host": "ZnTe", "host_structure": "zinc-blende", "dislocation": "30° Shockley partial", "burgers_vector": "1/6⟨112⟩, 2.50 Å long", "line": "⟨110⟩", "glide_plane": "{111}", "core": "Zn core", "form": "glide set, unreconstructed", "defect": "Na in place of Zn", "series": ["Substitutes for Zn, and its vacancy, at the 30° Shockley partial (Zn core) in ZnTe, by defect", "Na in place of Zn at the dislocations of ZnTe, by dislocation"], "definition": "The defect's energy in the perfect crystal less that at its best place found at the core, each over the same cell without it, so that a positive value means attraction. The defect is defined by the atoms added and removed, and may take any shape. The main value has the Fermi level at the middle of each method's own gap, and on each side the charge that HSE06 makes stable there, among those found. The cores' own bands keep their filling.", "cell": "A periodic cell of 576 atoms, 17.3 Å long along the line, has two straight dislocations of opposite sign, joined by a ribbon of intrinsic stacking fault. Each lies 21 Å from the nearest other, and the cell was strained to cancel its mean stress, except along the line. The two cores are chemically unlike, and can carry opposite charges, which shifts each one's electrostatic potential. One dislocation takes the defect.", "method": "Plane-wave PAW DFT in our DFT code, at 0 K, with no vibrations or spin–orbit coupling. Every run has a cutoff of 330 eV (the middle of its fade, and below the program's default for many elements), with our DFT code's larger frozen core for Te, and Gaussian smearing of 0.01 eV. r²SCAN relaxed the structures, at its own lattice. The values in HSE06 and a dielectric-dependent r²SCAN hybrid (12.7% exact exchange, which is 1/ε∞ in r²SCAN) are single points on those. Each supercell's energy follows our DFT code's search for lower electronic states, magnetic ones included. The reference is a perfect supercell of 576 atoms with the same length along the line. Forces are under 0.02 eV/Å, at the k-point (¼, ¼, ¼). Charged cells have Kumagai and Oba's correction, with r²SCAN's static permittivity (a mean of 10.5), and the two cells are aligned by the potential at the atoms farthest from the cores. A charge counts only where our own test finds its carriers bound to the defect, and not spread through the cell or along a core. A carrier that only a hybrid's own relaxation would trap is missed.", "search": "At the core the learned potential PET-MAD made 56 relaxations, from unlike sites and from random leaps. At each charge of the main search another learned potential relaxed 36 starts. DFT relaxed 18 structures: the lowest of those and some sites picked for their strain or bonding, and at other charges its own lowest and some with a bond opened. The perfect crystal was searched likewise, with 7 in DFT.", "known_errors": "This kind of calculation missed its small check against measurements. In Si, r²SCAN binds neutral O 44% and neutral B 90% more strongly than measured, and neutral Au 53% more weakly, though measurements average over sites. A weaker check of sites, mostly against images of nitride alloys, passed with 9 of 10: in eight cases in GaN, AlN and diamond (four from one experiment) r²SCAN puts the solute on the observed side of the core, as its size alone would, and in GaN it picks the dislocation that gathers more Al, but not the one that gathers more Mg. Binding energies in other hosts, and the charge levels, are unchecked. In 15 repeats, a cell with 1.8 times the atoms changed r²SCAN's binding by 0.025 eV (3%) on average, and by up to 0.08 eV (20%) for a charged dopant in GaAs. In 5, a longer line changed it by 0.016 eV (1%) on average. In 29 random cases, two searches from different seeds, one twice as wide and neither with exchanges of atoms, gave main values within 0.05 eV in 25. For a vacancy and an interstitial in SiC they differed by 0.6 and 0.7 eV (19 and 66%). In 6 cases the energy at some charge differed by over 0.1 eV, so the other charges and the levels are less sure. On 67 bindings in 14 semiconductors, r²SCAN in VASP differed by 0.024 eV (2%) on average, and at most by 0.18 eV (43%), for Cu in InP. That leaves out five in which VASP ended in another spin state, and those in which it gave no value. In 58 tests of r²SCAN, PBEsol and RPBE on small cells, these settings gave forces within 0.5% of those at 600 eV with the default cores.", "doubts": ["A charged defect's binding here includes the electrostatic potential of a charged line, which depends on the distance to the other core, and in a real crystal on its screening."], "charge": {"at_the_core": -1, "in_the_perfect_crystal": -1}, "binding_energy_eV": {"r²SCAN": 0.93, "HSE06": 0.95, "dielectric-dependent r²SCAN hybrid": 0.93}, "agreement": "All find attraction. They span 0.02 eV, or 2% of their mean size.", "by_charge": {"+1": {"r²SCAN at the core": "leaves holes in a band", "r²SCAN in the perfect crystal": "leaves holes in a band"}, "0": {"r²SCAN at the core": "leaves holes in a band", "r²SCAN in the perfect crystal": "6 Te + 3 Zn at 2.90–3.39 Å, 0.9 μB, and metastable, as freeing carriers to a band gains 0.20 eV"}, "−1": {"r²SCAN at the core": "4 Te + 3 Zn at 2.93–3.52 Å, 0.0 μB", "r²SCAN in the perfect crystal": "4 Te at 2.87 Å, 0.0 μB", "binding_eV": {"r²SCAN": 0.93, "HSE06": 0.95}}, "−2": {"r²SCAN at the core": "5 Te + 3 Zn at 2.98–3.45 Å, 1.0 μB, but not stable while the clean core is neutral, so the core itself may hold these carriers", "r²SCAN in the perfect crystal": "not calculated"}, "−3": {"r²SCAN at the core": "5 Te + 3 Zn at 2.99–3.47 Å, 0.0 μB, but not stable while the clean core is neutral, so the core itself may hold these carriers", "r²SCAN in the perfect crystal": "not calculated"}}, "charge_levels": {"about": "Transitions between the charges that count, in eV above the perfect crystal's valence edge, so with no shallow, hydrogen-like ones. HSE06 has only the charges that r²SCAN makes stable in or near its gap, at the core or in the crystal. The core's are given only within the window in which the clean core stays neutral, as judged by the clean array's bands and by opening or forming a bond to trap two carriers, with like trials of one.", "r²SCAN": {"crystal's_gap": 1.8, "in_the_perfect_crystal": "none found", "window": [0.44, 1.04], "at_the_core": "none found", "binding_eV_with_the_Fermi_level_at_the_window's_ends": [0.93, 0.93]}, "HSE06": {"crystal's_gap": 2.24, "in_the_perfect_crystal": "none found", "window": [0.5, 1.39], "at_the_core": "none found", "binding_eV_with_the_Fermi_level_at_the_window's_ends": [0.95, 0.95]}}, "by_place": {"about": "r²SCAN's binding at each unlike place that it relaxed, with the charge −1 there and in the perfect crystal.", "columns": ["x from the core's middle (Å)", "y", "the clean site's volume (% over the crystal's)", "nearest atoms", "binding (eV)"], "rows": [[-0.4, 0.2, 14.9, "4 Te + 3 Zn at 2.93–3.52 Å", 0.93], [0.4, 0.2, 14.9, "4 Te + 2 Zn at 2.92–3.18 Å", 0.91], [3.2, 0.0, -1.1, "4 Te + 1 Zn at 2.95–3.46 Å", 0.82], [-1.2, 3.4, -2.4, "4 Te at 2.85–2.88 Å", 0.25], [-10.7, -10.7, 0.0, "4 Te at 2.87 Å", 0.01, "between the dislocations"]]}, "structures_in_r²SCAN": {"about": "Of the main states. Atoms are given in Å from the guest, with z along the line, and at the core y normal to {111}. The crystal's nearest neighbours are 2.65 Å apart. A Löwdin charge depends on its basis, and suits only a comparison of the two places.", "clean_core": {"period_ang": 4.32, "in_8.65_ang_of_line": {"rings_of_3_4_5_or_7_atoms": {}, "atoms_without_their_four_usual_neighbours": {"Zn bonded to 3 Te": 2}}, "shortest_and_longest_bonds_ang": {"Zn–Te": [2.56, 2.72]}, "least_and_greatest_bond_angle_deg": [93, 125]}, "at_the_core": {"ang_from_the_core's_middle": 0.4, "side": "level with its middle", "clean_site's_Voronoi_volume_percent_over_the_crystal's": 14.9, "clean_site's_neighbours": {"Te": 3}, "electron's_potential_energy_at_the_clean_site_over_the_far_atoms'_eV": -0.73, "nearest_atoms": "4 Te + 3 Zn at 2.93–3.52 Å", "ang_off_its_site": 1.48, "host_atoms_that_moved_over_0.3_bonds": 0, "Lowdin_charge_e": 0.59, "moment_added_to_the_cell_muB": 0.0, "charge_correction_eV": 0.06, "atoms": ["Na 0.00 0.00 0.00", "Te 0.38 2.45 1.55", "Te 2.55 -1.24 0.81", "Te -1.76 -1.18 2.11", "Zn 0.33 -0.08 -3.10", "Zn -3.17 -0.35 0.01", "Te -1.86 -1.23 -2.30", "Zn -0.89 3.37 -0.50", "Te 0.35 2.47 -2.80", "Te -3.30 2.30 -0.41", "Zn 3.88 -0.34 -1.23", "Zn 2.80 3.32 1.23", "Te 2.56 -1.25 -3.51", "Zn 2.37 -3.85 0.53", "Zn -1.55 -3.92 -2.01", "Te -0.22 -4.68 0.20", "Zn -1.63 -3.80 2.26", "Te 4.02 2.31 -0.95"]}, "in_the_perfect_crystal": {"nearest_atoms": "4 Te at 2.87 Å", "ang_off_its_site": 0.02, "host_atoms_that_moved_over_0.3_bonds": 0, "Lowdin_charge_e": 0.58, "moment_added_to_the_cell_muB": 0.0, "charge_correction_eV": 0.06, "atoms": ["Na 0.00 0.00 0.00", "Te -2.70 -0.97 0.00", "Te 0.02 2.87 0.00", "Te 1.37 -0.97 -2.32", "Te 1.37 -0.97 2.32", "Zn 0.05 -0.03 4.35", "Zn 0.05 -0.03 -4.35", "Zn -3.79 -0.03 2.16", "Zn -1.23 3.58 2.16", "Zn -3.79 -0.03 -2.16", "Zn -1.23 3.58 -2.16", "Zn -2.53 -3.56 0.00", "Zn 2.51 3.58 0.00", "Zn 1.30 -3.56 2.21", "Zn 3.79 -0.03 2.20", "Zn 1.30 -3.56 -2.21", "Zn 3.79 -0.03 -2.21"]}}, "run_times": ["r²SCAN relaxation of the host alone in the dipole's cell, with a search for lower electronic states, in our DFT code (576 atoms): 57 s on one H100.", "a search of a defect's sites and shapes, with the learned potential PET-MAD, 2 runs (576 atoms): 196 to 204 s each on 16 vCPUs (AMD EPYC).", "r²SCAN relaxation of the defect in the dipole's cell, with a search for lower electronic states, in our DFT code, 18 runs (576 atoms): 56 to 348 s each on one H100.", "relaxations with a learned potential, and not DFT, 8 runs (576 atoms): 3 to 7 s each on one shared H100.", "r²SCAN relaxation of the host after the guest has left, in the dipole's cell, with a search for lower electronic states, in our DFT code, 4 runs (576 atoms): 71 to 104 s each on one H100.", "HSE06 single point of the defect in the dipole's cell, with a search for lower electronic states, in our DFT code, 2 runs (576 atoms): 125 to 142 s each on one H100.", "HSE06 single point of the host alone in the dipole's cell, with a search for lower electronic states, in our DFT code (576 atoms): 124 s on one H100.", "r²SCAN relaxation of carriers that the clean core traps, in the dipole's cell, with a search for lower electronic states, in our DFT code, 6 runs (576 atoms): 71 to 359 s each on one H100.", "HSE06 single point of carriers that the clean core traps, in the dipole's cell, with a search for lower electronic states, in our DFT code, 3 runs (576 atoms): 129 to 148 s each on one H100.", "dielectric-dependent r²SCAN hybrid single point of the defect in the dipole's cell, with a search for lower electronic states, in our DFT code (576 atoms): 194 s on one H100.", "dielectric-dependent r²SCAN hybrid single point of the host alone in the dipole's cell, with a search for lower electronic states, in our DFT code (576 atoms): 190 s on one H100.", "r²SCAN relaxation of the host alone in the perfect supercell, with a search for lower electronic states, in our DFT code (576 atoms): 49 s on one H100.", "r²SCAN relaxation of the defect in the perfect supercell, with a search for lower electronic states, in our DFT code, 7 runs (576 atoms): 52 to 155 s each on one H100.", "HSE06 single point of the defect in the perfect supercell, with a search for lower electronic states, in our DFT code, 2 runs (576 atoms): 128 to 142 s each on one H100.", "HSE06 single point of the host alone in the perfect supercell, with a search for lower electronic states, in our DFT code (576 atoms): 127 s on one H100.", "dielectric-dependent r²SCAN hybrid single point of the defect in the perfect supercell, with a search for lower electronic states, in our DFT code (576 atoms): 179 s on one H100.", "dielectric-dependent r²SCAN hybrid single point of the host alone in the perfect supercell, with a search for lower electronic states, in our DFT code (576 atoms): 191 s on one H100."]}